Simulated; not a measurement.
{"formula": "CeEuPt2Ge4", "space_group": "Amm2", "property": "plasma frequency and Fermi velocity", "method": {"name": "r²SCAN", "program": "The DFT code and BoltzTraP2 26.3.1", "known_error": "In our tests on 28 metals, its plasma frequencies missed the measured ones by 13% in the median and were mostly too high, most of all in the magnets Fe and FeSn, at 1.7 and 2.6 times the measured."}, "notes": ["BoltzTraP2 interpolated the bands from 1284 irreducible k-points. The sums over the Fermi surface are at 300 K, without spin–orbit coupling. The plasma frequency is Drude's, unscreened. All electrons are taken to have one mean free path λ, which isn't calculated. Correlations that make electrons heavier are left out.", "These are the figures of the magnetic order that is given, and can change much with that order.", "Where Ce's 4f states lie at the Fermi level, their correlation can make the real velocity and plasma frequency far lower.", "The remaining notes are on the crystal's structure and ground state.", "r²SCAN leaves the 4f electron of trivalent Ce at the Fermi level, which can make an insulator a metal. A partly filled 4f shell has several states in r²SCAN, and a calculation can end in one that is up to 0.1 eV per atom above the lowest. r²SCAN puts Eu's filled 4f levels too high, which narrows the gap of a compound of divalent Eu or closes it, and its volume can be 5% too small.", "r²SCAN can give a metal moments that are too large, or that the real one lacks, and can choose the wrong order."], "caution": "The crystal's structure or ground state is in some doubt; see the notes after the results.", "structure": {"cell": {"a": 4.398, "b": 4.39, "c": 17.228}, "sites": [["Ce", "2a", 0, 0, 0], ["Eu", "2b", 0.5, 0, 0.2171], ["Pt", "2a", 0, 0, 0.7896], ["Pt", "2b", 0.5, 0, 0.4316], ["Ge", "2a", 0, 0, 0.3602], ["Ge", "2a", 0, 0, 0.6468], ["Ge", "2b", 0.5, 0, 0.5736], ["Ge", "2b", 0.5, 0, 0.859]], "relaxed_in": "r²SCAN", "starting_structure": "a calculated one from the Open Quantum Materials Database"}, "values": {"plasma_frequency_eV": 3.29, "rms_fermi_velocity_1e5_m_per_s": 3.84, "resistivity_times_mean_free_path_1e-16_ohm_m2": 19.1, "lowest_plasma_frequency_eV": 2.01, "highest_plasma_frequency_eV": 4.09, "resistivity_times_mean_free_path_along_best_axis_1e-16_ohm_m2": 12.3, "resistivity_times_mean_free_path_along_worst_axis_1e-16_ohm_m2": 44.4}, "ground_state": {"method": "r²SCAN", "program": "dft", "energy_above_hull_meV_per_atom": 2, "magnetic_order": "antiferromagnetic", "kind_of_order_is_decided_in_this_method": false}, "notes_on_the_results": {"notes": ["The plasma frequency is 4.09 eV along a, 3.41 along b and 2.01 along c, with a root mean square of 3.29. On their own k-mesh, these sums have 0.59 states per eV and atom at the Fermi level.", "The resistivity times λ is 12.3 × 10⁻¹⁶ Ω m² along a, 18.9 along b and 44.4 along c, with a harmonic mean of 19.1.", "The remaining notes are on the crystal's structure and ground state.", "The magnetic order is undecided, since the lowest states are too close to rank with confidence.", "A further run with spin–orbit coupling ended with markedly other moments than the ground state's, which may or may not be the coupling's doing."]}, "run_times": {"this_property": ["r²SCAN single point with band energies, with its SCF unconverged, 6 runs (16 atoms, 294 k-points, spin-polarised): from 9.3 min (bands at 77 k-points) to 14 min (bands at 428 k-points) on 16 vCPUs (Intel Xeon), summing to 75 min.", "r²SCAN single point with band energies, 15 runs (16 atoms, 294 k-points, spin-polarised): from 2.3 min (bands at 77 k-points) to 68 min (bands at 428 k-points) on 16 vCPUs, summing to 5.3 h.", "BoltzTraP2, band interpolation and Boltzmann transport, 4 runs (16 atoms, 30 bands): from 6 s (77 irreducible k-points) to 19 s (1,284 irreducible k-points) on 4 vCPUs, summing to 43 s.", "Together these used 105 vCPU-hours."]}}